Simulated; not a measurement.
{"formula": "Ag2PuF6", "space_group": "Immm", "property": "orbital make-up of the electronic states", "method": {"name": "r²SCAN+U (U = 1 eV on Pu), with Löwdin's projections of the states", "program": "dft", "known_error": "We haven't tested it with a U on an f shell, and without a U another choice of orbitals often changes a share by 10 to 60% of itself, and typically moves a centre by 0.1 eV, or by 0.3 for an early metal's d and 0.7 for a metal's p."}, "notes": ["The DFT code projects the states on free atoms' orbitals, made orthogonal by Löwdin's method, and our own script averages over energy, so counts and shares are approximate.", "A shell's centre is the mean energy of the middle 80% of its filled states, over all its element's atoms, and its marks are the means around their 10% and 90% points. Its count includes its share of the bonds, so a formally empty shell has one too.", "What a shell has below the lowest energy that is counted, as in the 2s bands of N, O and F, is left out, so its count can be short.", "Energies are from the valence-band top, and states are counted down to −12 eV. A shell may have gaps between its marks, so its centre is a mean and needn't be a level. Weight in a distant band can pull a mark far out, and the centre too.", "The U lowers the filled states of the shell that it acts on and raises the empty ones, so these figures depend on its size.", "In reality the 5f states of Pu are much changed by spin–orbit coupling and by correlation, which are left out, so their figures are only a rough guide.", "The shares of the highest filled and the lowest empty state are means over any states that are degenerate with them. Those within 0.3 eV can differ, since a flatter band nearby can outweigh that state.", "The rest of the states lies in shells that aren't named, such as most elements' outer s, or in no orbital, as between the atoms. Most metals' empty p shells aren't projected on, so their neighbours' counts and shares take in part of that weight.", "The d shell of Pu is wide enough to take in part of the neighbours' states, so its weight in the filled states can be too high.", "The remaining notes are on the crystal's structure and ground state.", "r²SCAN+U can choose the wrong magnetic order, or give one to a crystal that really has none."], "caution": "The crystal's structure or ground state is in some doubt; see the notes after the results.", "structure": {"cell": {"a": 3.971, "b": 5.656, "c": 12.041}, "sites": [["Ag", "4i", 0, 0, 0.3246], ["Pu", "2a", 0, 0, 0], ["F", "4h", 0, 0.281, 0.5], ["F", "8l", 0, 0.2336, 0.1469]], "relaxed_in": "r²SCAN+U (U = 1 eV on Pu)", "starting_structure": "a guess, made by putting other elements into another crystal's structure, and relaxing or resizing it with learned potentials"}, "values": {"filled_shells": {"Ag 4d": {"electrons_per_atom": 10.0, "centre_eV": -0.65, "lower_mark_eV": -2.1, "upper_mark_eV": -0.3}, "Pu 6d": {"electrons_per_atom": 1.1, "centre_eV": -5.21, "lower_mark_eV": -5.8, "upper_mark_eV": -3.4}, "Pu 5f": {"electrons_per_atom": 4.6, "centre_eV": -2.33, "lower_mark_eV": -4.7, "upper_mark_eV": -1.5}, "F 2p": {"electrons_per_atom": 5.5, "centre_eV": -4.18, "lower_mark_eV": -5.4, "upper_mark_eV": -2.6}}, "shares_within_0.3_eV_of_the_valence_band_top_percent": {"Ag 4d": 83, "F 2p": 15, "Pu 5f": 1}, "shares_within_0.3_eV_of_the_conduction_band_bottom_percent": {"Pu 5f": 91, "F 2p": 6, "the rest": 2}, "shares_of_the_highest_filled_state_percent": {"Ag 4d": 75, "F 2p": 21, "Pu 5f": 4, "the rest": 1}, "shares_of_the_lowest_empty_state_percent": {"Pu 5f": 94, "F 2p": 5, "the rest": 1}, "other_spins_edge_below_the_valence_band_top_eV": 0.07, "other_spins_edge_above_the_conduction_band_bottom_eV": 1.01, "top_and_bottom_have_opposite_spins": false}, "ground_state": {"method": "r²SCAN+U", "program": "dft", "energy_above_hull_meV_per_atom": 16, "magnetic_order": "ferromagnetic", "kind_of_order_is_decided_in_this_method": false}, "notes_on_the_results": {"notes": ["The remaining notes are on the crystal's structure and ground state.", "The crystal lies 16 meV per atom above another structure of this formula, one from our own calculations in space group P-62m.", "The ground state's moments on plutonium are the spins alone, without the orbital moments that spin–orbit coupling brings. The real moments on plutonium, and their order, may be quite different, or they may vanish.", "The magnetic order is undecided, since the lowest states are too close to rank with confidence.", "The gap depends on the order: in r²SCAN+U and on the same k-points, another state, with opposed spins and no net moment, has a gap that is 0.11 eV wider.", "An order of the f orbitals strains the crystal by up to 0.3% and shifts atoms by up to 0.02 Å, which is averaged out in the structure that is given.", "The electrons with a U may settle in several states, and this is the lowest that a search found in this cell."]}, "run_times": {"this_property": ["r²SCAN+U single point with density of states (9 atoms, 7×7×7 k-mesh, 15×15×15 k-mesh for the density of states, spin-polarised): 2.8 min on 16 vCPUs (Intel Xeon)."]}}